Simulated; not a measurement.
{"formula": "MoS1.767Te0.233", "space_group": "P6_3/mmc", "property": "random alloy", "of": {"alloy": "Mo(S1-xTex)2", "x": 0.117}, "method": {"name": "r²SCAN+rVV10 on a special quasirandom cell of 90 atoms, at 0 K and without the entropy of mixing; the gap is HSE06's without spin–orbit coupling, self-consistent on one k-point, plus what a dense mesh adds in the end members, and with degenerate band edges averaged", "program": "The DFT code, and icet 4.0 for the arrangement", "known_error": "In our tests on 150 semiconductors to which it gave 1 to 4 eV, HSE06 missed the measured gap by 0.3 eV on average, and was up to about 1 eV too narrow in ionic ones; in 15 alloys, mostly of tetrahedral semiconductors, its bowing was 0.2 eV off on average."}, "notes": ["The distances are means over each shared site's 3 nearest atoms.", "The formation energy is relative to bcc Mo, orthorhombic S₈ and trigonal Te.", "Our list of phases has no other structure of this formula, so none was compared.", "Coordinates of k are in the reciprocal axes of the conventional cell."], "values": {"band_gap_eV": 1.49, "band_gap_with_spin_orbit_eV": 1.48, "gap_type": "indirect", "valence_top_at": "Γ", "conduction_bottom_at": "near k = (0.18, 0.18, 0)", "least_direct_gap_at_the_points_calculated_eV": 2.74, "bowing_at_this_x_eV": -0.31, "end_members_gaps_in_this_structure_eV": {"MoS2": 1.47, "MoTe2": 1.24}, "mixing_energy_meV_per_atom": 13.2, "interaction_parameter_eV_per_shared_site": 0.192, "formation_energy_eV_per_atom": -0.898, "density_g_per_cm3": 5.24, "volume_Å3_per_atom": 19.27, "volume_above_vegards_law_percent": 2.1, "mean_nearest_neighbour_distances_Å": {"Mo–S": 2.41, "Mo–Te": 2.7}}, "structure": {"cell": {"a": 3.208, "c": 12.975}, "sites": [["Mo", "2c", "1/3", "2/3", 0.25], [{"S": 0.883, "Te": 0.117}, "4f", "1/3", "2/3", 0.6277]], "relaxed_in": "r²SCAN+rVV10", "starting_structure": "one between the relaxed MoS2 and MoTe2, both begun in the structure of MoS2, which is a measured one from the Crystallography Open Database"}, "ground_state": {"method": "r²SCAN+rVV10", "program": "dft", "energy_above_hull_meV_per_atom": 13}, "notes_on_the_results": {"notes": ["The structure is the supercell's average, in MoS2's symmetry, and the atoms lie up to 0.40 Å from its sites. A learned potential took the relaxation's first steps, and DFT finished it."]}, "run_times": {"this_property": ["r²SCAN+rVV10 single point, 5 runs (6 atoms): from 6 s (432 k-points) to 21 s (120 k-points) on 4 vCPUs, summing to 68 s.", "r²SCAN+rVV10 relaxation, 5 runs (6 atoms): from 13 s (432 k-points, 4 steps) to 36 s (98 k-points, 10 steps) on 4 vCPUs, summing to 2.0 min.", "r²SCAN+rVV10 relaxation (90 atoms, 2×2×2 k-mesh, 7 steps): 10 min on 16 vCPUs (AMD EPYC).", "r²SCAN+rVV10 single point with band energies, 7 runs (6 atoms): from 4 s (98 k-points, bands at 21 k-points) to 14 s (15 k-points, bands at 4 k-points) on 4 vCPUs, summing to 54 s.", "r²SCAN+rVV10 single point with band energies (90 atoms, 1 k-point, bands at 5 k-points): 2.1 min on 16 vCPUs (AMD EPYC).", "The learned potential PET-MAD, first guess at the structure, which DFT may not use (6 atoms): 13 s on 4 vCPUs (AMD EPYC).", "The learned potential PET-MAD, relaxations of the shaken end members, with the choice of their supercell (90 atoms): 44 s on 4 vCPUs (AMD EPYC).", "HSE06 single point with band energies, 4 runs (6 atoms, bands at 4 k-points): from 20 s (15 k-points) to 60 s (128 k-points) on 16 vCPUs, summing to 3.0 min.", "icet and the learned potential PET-MAD, search for a special quasirandom structure, and its relaxation to start DFT from (90 atoms): 68 s on 4 vCPUs (AMD EPYC).", "r²SCAN+rVV10+SOC single point with band energies, 2 runs (6 atoms, 15 k-points, bands at 4 k-points): 30 to 56 s each on 4 vCPUs (Intel Xeon).", "HSE06 single point with unfolded bands (90 atoms, 1 k-point, bands at 3 k-points): 14 min on 16 vCPUs (AMD EPYC).", "Together these used 8.3 vCPU-hours.", "Its runs, timed or not, include those on its pure end members."]}}